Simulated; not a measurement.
{"formula": "BaNbF6", "space_group": "R-3m", "property": "relaxed structure and formation energy", "method": {"name": "r²SCAN", "program": "dft", "known_error": "On oxides and halides in our tests, it missed measured formation enthalpies by 0.07 eV per atom and volumes by 1% on average. Its competing phases and elements may have used any of our builds. Put on one zero, their energies agreed within 0.13 meV per atom in nine of ten, but about one magnetic run in fifty ended in another state."}, "notes": ["A learned potential took the relaxation's first steps, and DFT finished it. No distortion of lower symmetry was looked for, except any that an order of spins or orbitals brings, so the crystal may be unstable against one.", "The hull is built from a list of measured and predicted phases of these elements, in the same method. Most of those were relaxed by a learned potential and then loosely by DFT, which in a few left the potential's cell as it was.", "In our tests the cohesive energies of 22 transition metals missed by 0.4 eV per atom on average, and a compound carries its elements' errors in proportion.", "The formation energy is relative to bcc Ba, bcc Nb and F₂ molecules.", "r²SCAN can choose the wrong magnetic order, or give one to a crystal that really has none."], "caution": "Some of these results are doubtful; see the notes after them.", "structure": {"cell": {"a": 6.6, "c": 15.226}, "sites": [["Ba", "3a", 0, 0, 0], ["Nb", "3b", 0, 0, 0.5], ["F", "18h", 0.1464, 0.8536, 0.57]], "relaxed_in": "r²SCAN", "before_relaxation": {"source": "a calculated one from the Alexandria database", "space_group": "Fm-3m", "cell": {"a": 9.258}, "sites": [["Ba", "4a", 0, 0, 0], ["Nb", "4b", 0.5, 0.5, 0.5], ["F", "24e", 0.2825, 0, 0]]}}, "values": {"formation_energy_eV_per_atom": -3.608, "energy_above_hull_meV_per_atom": 94, "cohesive_energy_eV_per_atom": 5.33, "band_gap_eV": 0.74, "gap_is_direct": false, "least_direct_gap_eV": 0.84, "density_g_per_cm3": 2.99, "volume_Å3_per_atom": 23.93, "magnetic_order": "ferromagnetic", "kind_of_order_is_decided_in_this_method": false, "net_moment_μB_per_formula_unit": 1.0, "dimensions_of_bonding": 3, "is_polar": false, "nearest_neighbours_Å": {"Nb–F": 1.98, "Ba–F": 2.59}, "neighbours": {"Ba": "6 F at 2.59 Å [BaF₆ octahedron]", "Nb": "6 F at 1.98 Å [NbF₆ octahedron, angles 86 to 94°]", "F": "1 Nb at 1.98 Å and 1 Ba at 2.59 Å"}, "lowest_mixture_of_other_formulas": [{"formula": "BaNbF7", "space_group": "Pa-3", "share_of_atoms": 0.562, "formation_energy_eV_per_atom": -3.753, "structure_is_by_analogy": true}, {"formula": "Ba3NbF10", "space_group": "Cmcm", "share_of_atoms": 0.292, "formation_energy_eV_per_atom": -3.942, "structure_is_by_analogy": true}, {"formula": "Nb2F5", "space_group": "Im-3m", "share_of_atoms": 0.146, "formation_energy_eV_per_atom": -3.022, "structure_is_from": "the Materials Project"}], "energy_above_that_mixture_meV_per_atom": 94}, "notes_on_the_results": {"notes": ["The lowest orders that were compared lie within 1 meV per magnetic atom of each other, so in this method the crystal would order only below about 10 K, if at all, unless other pairs of spins couple more strongly.", "The crystal's relaxation began in space group Fm-3m with 8 atoms in the primitive cell, and didn't keep that symmetry.", "Through its 6 F, Ba shares corners with 6 Nb. Through its 6 F, Nb shares corners with 6 Ba.", "Another structure of this formula, one from OQMD in space group C2/m, lies 54 meV per atom below the crystal. That structure has a formation energy of −3.662 eV per atom and 15.2 Å³ per atom, and is listed with 8 atoms in its primitive cell. On its own mesh of k-points, that structure's gap is 0.8 eV in r²SCAN (a full calculation may find another magnetic order, and a gap that differs by about 1 eV).", "The magnetic order is undecided, since the lowest states are too close to rank with confidence.", "The gap depends on the order: in r²SCAN and on the same k-points, another state, with opposed spins and no net moment, has a gap that is 0.06 eV wider.", "The starting structure's symmetry leaves electrons in a partly filled degenerate level, so strains that split it were tried too, and led to this state.", "The band gap is indirect, from the zone-boundary point k = (0.5, 0, 0.5) to Γ. Both edges of the gap belong to the majority spin. The least direct gap within one spin lies at the zone-boundary point k = (0, 0.5, 1). Here k is in the reciprocal axes of the conventional cell.", "Without a U, the gap in r²SCAN of a compound with moments on an open d shell can be several times too narrow."]}, "run_times": {"relaxation_and_ground_state": ["The learned potential PET-MAD, first guess at the structure, which DFT may not use (8 atoms): 11 s on 4 vCPUs (Intel Xeon).", "r²SCAN single point, 7 runs (8 atoms, spin-polarised): from 8 s (5×5×5 k-mesh, light settings) to 16 s (8×8×8 k-mesh) on 4 vCPUs (AMD EPYC), summing to 81 s.", "r²SCAN relaxation (8 atoms, 6×6×6 k-mesh, spin-polarised, 6 steps): 22 s on 16 vCPUs (AMD EPYC).", "r²SCAN single point, 9 runs: from 6 s (8 atoms, 5×5×5 k-mesh, light settings) to 28 s (16 atoms, 96 k-points, spin-polarised) on 4 vCPUs (AMD EPYC), summing to 2.2 min.", "r²SCAN single point, 7 runs (spin-polarised): from 8 s (16 atoms, 108 k-points, light settings) to 42 s (32 atoms, 60 k-points) on 16 vCPUs (AMD EPYC), summing to 2.2 min.", "r²SCAN relaxation, 3 runs (spin-polarised): from 11 s (16 atoms, 64 k-points, 5 steps) to 70 s (32 atoms, 24 k-points, 12 steps) on 16 vCPUs (AMD EPYC), summing to 98 s.", "r²SCAN single point with band energies, 2 runs (8 atoms, 6×6×6 k-mesh, spin-polarised): 10 s (bands at 43 k-points) and 11 s (bands at 92 k-points) on 16 vCPUs (AMD EPYC).", "Together these used 88 vCPU-minutes."]}}